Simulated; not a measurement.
{"formula": "Ba2CuTeO6", "space_group": "C2/m", "property": "relaxed structure and formation energy", "method": {"name": "r²SCAN", "program": "dft", "known_error": "On oxides and halides in our tests, it missed measured formation enthalpies by 0.07 eV per atom and volumes by 1% on average."}, "notes": ["A learned potential took the relaxation's first steps, and DFT finished it. No distortion of lower symmetry was looked for, except any that an order of spins or orbitals brings, so the crystal may be unstable against one.", "The values with spin–orbit coupling rest on a further run, with no atom moved and the spins started along c. All the others leave it out.", "The hull is built from a list of measured and predicted phases of these elements, in the same method. Most of those were relaxed by a learned potential and then loosely by DFT, which in a few left the potential's cell as it was.", "In our tests the cohesive energies of 22 transition metals missed by 0.4 eV per atom on average, and a compound carries its elements' errors in proportion.", "A label such as Ba1 counts that element's sites, in the structure's order.", "The formation energy is relative to bcc Ba, fcc Cu, trigonal Te and O₂ molecules.", "Its gap is called direct or indirect in the zone of the magnetic cell, which is twice as large as the crystal's primitive cell and folds its bands.", "r²SCAN can choose the wrong magnetic order, or give one to a crystal that really has none."], "caution": "Some of these results are doubtful; see the notes after them.", "structure": {"cell": {"a": 10.268, "b": 5.73, "c": 10.152, "beta": 107.94}, "sites": [["Ba", "4i", 0.1287, 0, 0.3776], ["Ba", "4i", 0.2847, 0, 0.8532], ["Cu", "4i", 0.4058, 0, 0.2155], ["Te", "2a", 0, 0, 0], ["Te", "2d", 0, 0.5, 0.5], ["O", "4i", 0.1797, 0, 0.1305], ["O", "4i", 0.3632, 0, 0.5939], ["O", "8j", 0.0576, 0.2412, 0.8944], ["O", "8j", 0.1026, 0.2718, 0.6329]], "relaxed_in": "r²SCAN", "before_relaxation": {"source": "a calculated one from the Open Quantum Materials Database", "space_group": "C2/m", "cell": {"a": 10.242, "b": 5.714, "c": 10.159, "beta": 108.12}, "sites": [["Ba", "4i", 0.1287, 0, 0.3735], ["Ba", "4i", 0.2848, 0, 0.8555], ["Cu", "4i", 0.4066, 0, 0.2169], ["Te", "2a", 0, 0, 0], ["Te", "2d", 0, 0.5, 0.5], ["O", "4i", 0.1859, 0, 0.1251], ["O", "4i", 0.3626, 0, 0.5949], ["O", "8j", 0.0502, 0.2431, 0.8876], ["O", "8j", 0.1046, 0.2678, 0.6326]]}}, "values": {"formation_energy_eV_per_atom": -2.005, "energy_above_hull_meV_per_atom": 0, "cohesive_energy_eV_per_atom": 4.73, "band_gap_eV": 1.08, "gap_is_direct": false, "least_direct_gap_eV": 1.15, "density_g_per_cm3": 6.57, "volume_Å3_per_atom": 14.21, "magnetic_order": "antiferromagnetic", "kind_of_order_is_decided_in_this_method": true, "net_moment_μB_per_formula_unit": 0.0, "formation_energy_with_spin_orbit_eV_per_atom": -1.998, "band_gap_with_spin_orbit_eV": 1.07, "dimensions_of_bonding": 3, "is_polar": false, "nearest_neighbours_Å": {"Te–O": 1.91, "Cu–O": 1.96, "Ba–O": 2.71}, "neighbours": {"Ba1 and Ba2": "12 O at 2.71 to 3.31 Å", "Cu": "6 O (5 at 1.96 to 2.21 and 1 at 2.56 Å) [CuO₆ octahedron, uneven bonds, angles 71 to 98°]", "Te1 and Te2": "6 O at 1.91 to 1.95 Å [TeO₆ octahedron, angles 85 to 95°]", "O1": "1 Te at 1.91 Å, 1 Cu at 2.21 Å (Te–O–Cu 160°) and 4 Ba (1 at 2.72, 2 at 2.89 and 1 at 3.31 Å)", "O2": "1 Te at 1.92 Å, 1 Cu at 2.56 Å and 4 Ba (1 at 2.71, 2 at 2.88 and 1 at 2.98 Å)", "O3 and O4": "1 Te at 1.94 to 1.95 Å, 1 Cu at 1.96 to 2.04 Å (Te–O–Cu 87 to 173°) and 4 Ba at 2.81 to 3.15 Å"}, "shortest_distances_of_other_pairs_Å": {"Cu–Te": 2.75, "Ba–Cu": 3.42, "Ba–Te": 3.54, "Ba–Ba": 3.97}, "lowest_mixture_of_other_formulas": [{"formula": "Ba3Te2O9", "space_group": "P6_3/mmc", "share_of_atoms": 0.467, "formation_energy_eV_per_atom": -2.157, "structure_is_from": "the Materials Project"}, {"formula": "Ba3TeO6", "space_group": "P-1", "share_of_atoms": 0.333, "formation_energy_eV_per_atom": -2.497, "structure_is_by_analogy": true}, {"formula": "CuO", "space_group": "C2/c", "share_of_atoms": 0.2, "formation_energy_eV_per_atom": -0.771, "structure_is_from": "the Materials Project"}], "energy_above_that_mixture_meV_per_atom": -12}, "measured": ["Measured on Ba2CuTeO6 (I4/m): volume 13.50 Å³/atom (diffraction)."], "notes_on_the_results": {"notes": ["Without a learned potential's first steps, DFT ends in a similar structure, which isn't clearly lower.", "Another structure of this formula, one from the Materials Project in space group P-1, is level with the crystal, and has nearly the same volume.", "Another structure of this formula, a measured one (COD 1521262) in space group I4/m, lies 7 meV per atom above the crystal.", "Without a U, the gap in r²SCAN of a compound with moments on an open d shell can be several times too narrow."]}, "run_times": {"relaxation_and_ground_state": ["r²SCAN single point, 4 runs (20 atoms): from 25 s (64 k-points, light settings) to 66 s (32 k-points, spin-polarised) on 4 vCPUs (Intel Xeon), summing to 2.9 min.", "r²SCAN single point, 38 runs (spin-polarised): from 8 s (20 atoms, 64 k-points, light settings) to 3.8 min (40 atoms, 96 k-points) on 16 vCPUs, summing to 28 min.", "r²SCAN relaxation, 3 runs (20 atoms, spin-polarised): from 36 s (32 k-points, 7 steps) to 71 s (64 k-points, 11 steps) on 16 vCPUs, summing to 2.7 min.", "r²SCAN single point with band energies, 3 runs (40 atoms, 96 k-points, spin-polarised): from 91 s (bands at 33 k-points) to 2.5 min (bands at 53 k-points) on 16 vCPUs (AMD EPYC), summing to 6.3 min.", "r²SCAN+SOC single point with band energies (40 atoms, 12 k-points, bands at 14 k-points): 6.2 min on 16 vCPUs (AMD EPYC).", "Together these used 12 vCPU-hours."]}}